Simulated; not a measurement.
{"formula": "Y5Ru2O12", "space_group": "C2/m", "property": "altermagnetism and spin splitting", "method": {"name": "r²SCAN", "program": "dft", "known_error": "Its classing of a given order agreed with a second analysis for all 137 antiferromagnets in our tests, so it is as sure as the calculated order and structure."}, "notes": ["The remaining notes are on the crystal's structure and ground state.", "r²SCAN can choose the wrong magnetic order, or give one to a crystal that really has none."], "caution": "The crystal's structure or ground state is in some doubt; see the notes after the results.", "structure": {"cell": {"a": 12.305, "b": 5.788, "c": 7.322, "beta": 107.5}, "sites": [["Y", "2a", 0, 0, 0], ["Y", "4i", 0.303, 0, 0.1401], ["Y", "4i", 0.3103, 0, 0.6714], ["Ru", "4h", 0, 0.2357, 0.5], ["O", "4i", -0.0001, 0, 0.3069], ["O", "4i", 0.4994, 0, 0.3182], ["O", "8j", 0.1534, 0.2509, 0.0746], ["O", "8j", 0.1637, 0.2581, 0.5825]], "relaxed_in": "r²SCAN", "starting_structure": "a calculated one from the Open Quantum Materials Database"}, "values": {"is_altermagnet": false, "largest_spin_moment_within_a_sphere_μB": 1.34}, "ground_state": {"method": "r²SCAN", "program": "dft", "energy_above_hull_meV_per_atom": 0, "magnetic_order": "antiferromagnetic"}, "notes_on_the_results": {"notes": ["In the calculated order, spins are parallel out to 2.73 Å, and opposed in all of the Ru–Ru pairs at 3.06 Å. The real crystal's pattern can be another.", "It isn't an altermagnet, since a translation takes one spin's atoms to the other's, which makes the two spins' bands the same at every k-point. None of the orders that were searched is one.", "The remaining notes are on the crystal's structure and ground state.", "Without a U, the gap in r²SCAN of a compound with moments on an open d shell can be several times too narrow.", "The ground state leaves out spin–orbit coupling, which is strong on Ru, and can change or remove the moments, and with them the order and any gap."]}}